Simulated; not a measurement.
{"property": "cleavage", "host": "TiSi2", "host_structure": "C49", "plane": "(1 0 0)", "series": ["The cleavage of C49 TiSi2", "The cleavage of C49 crystals on (1 0 0)"], "definition": "The work of separation is the energy to part the crystal at a cut, per unit area, and so is the sum of the two new faces' energies. The rigid one moves the two sides apart with no atom relaxed, and the traction is its slope with the opening. The cut is the one with the lowest relaxed work that was found in the plane's own cell, and the lowest work also counts any wider cell that was searched. Griffith's toughness is the stress intensity at which a sharp mode-I crack on this plane releases the lowest work, by anisotropic elasticity in plane strain. It is given as a range over the directions of the crack's front. It leaves out lattice trapping and plastic flow, so a ductile metal's real toughness is far higher. The z axis is the plane's normal, so a slab's upper face is (1 0 0).", "method": "r²SCAN in VASP 6.6.1 (a patched build), on 54 atoms that are 15.9 Å thick, in a cell of 3.57 × 13.52 Å, with about 12.5 Å of vacuum once they're apart. The learned potential PET-MAD ranked 20 cuts of the plane's own cell, and searched the lowest for other forms, in 184 relaxations from shakes and bursts of heat. No wider cell was searched. r²SCAN then relaxed the starts that are listed, and every value and structure here is DFT's. No atom was added or removed, and a reconstruction of a longer period would be missed. Proposed forms in which a layer peels off were left out, since in a metastable crystal they begin another phase. So were clean faces on which the search's heat or hard shakes had put an atom on another element's site, or sunk one metal below another, which takes diffusion. The slab's middle, with 12 of its atoms, was held as in the crystal. The rest was relaxed on 10 k-points, and the energy is on 32 k-points, with Methfessel–Paxton smearing of 0.2 eV and, where its faces differ, a dipole correction. A relaxation had that only if the slab has a gap and its two vacuum levels differ by over 1 eV. The closed cell has the same points in the plane, and its cut was opened by lengthening its third vector, with fewer points along that as it opens, which can move the curve's tail by up to 3% of the work. All values are from plane waves to 600 eV and the PAW datasets Ti_sv_GW and Si. Stresses were corrected for the basis's Pulay stress. Moments, parallel on each face, were tried on any d elements among the atoms that lose bonds. A magnetic state is given if it's over 4 meV lower, so where moments are just setting in, a traction can be too high by a few per cent of the peak. PBEsol, RPBE and r²SCAN+rVV10 repeated the key energies, and the traction at r²SCAN's peak, as single points on its structures, strained to their own lattices, but for r²SCAN+rVV10, which is on r²SCAN's. The other functionals had the starting moments of r²SCAN's magnetic states, and tried no others. Bader's charges are from critic2. Neighbours are listed out to 3.06 Å, or to 1.22 times the nearest one's distance if that is more, and gaps are those on the k-mesh. There is no spin–orbit coupling, zero-point motion or temperature.", "known_errors": "The main method missed its check against published measurements, most of them taken from abstracts or at second hand: Griffith's toughness was off by 64% (1.3 MPa√m) at the median of 12 measured planes of metallic crystals, and too low in 9, as plastic flow adds to the real one, and the order was right in 60% of the pairs whose measurements differ by over 30%. The plane of lowest toughness was one that is seen to cleave most readily in 36 of 47 crystals. In a sample of planes, a finer k-mesh or a thicker slab moved the work by under 1%, but by 3% where a face reconstructs deeply. Single points in a second code, our DFT code, on the same structures gave most works within 2%, and all within about 4%. With dispersion a slab still attracts its images: twice the vacuum raised such functionals' works by up to 0.013 J/m², which is 3% of a layered crystal's. A harder search of the wider cells was then added wherever a wider form competes, except in metallic elements, but such a plane may have a still lower one. The traction is that of the cut of the lowest rigid work, and on the learned potential another cut's peak is over 10% lower in 4% of planes.", "doubts": ["Some of these results are doubtful; see the notes after them."], "rigid_work_of_separation_J_per_m2": {"r2SCAN": 4.51, "PBEsol": 4.85, "RPBE": 3.91, "r2SCAN+rVV10": 4.99}, "relaxed_work_of_separation_J_per_m2": {"r2SCAN": 4.09, "PBEsol": 4.55, "RPBE": 3.53, "r2SCAN+rVV10": 4.59}, "agreement_on_the_lowest_work": "The methods span 1.06 J/m², or 25% of their mean size.", "peak_traction_GPa": {"r2SCAN": 30.4, "PBEsol": 31.5, "RPBE": 27.0, "r2SCAN+rVV10": 31.3}, "agreement_on_the_traction": "The methods span 4.5 GPa, or 15% of their mean size.", "opening_at_the_peak_r2SCAN_ang": 0.6, "Griffith_toughness_r2SCAN_MPa_sqrt_m": [1.05, 1.1], "stiffness_along_the_normal_r2SCAN_GPa": 289, "cut": {"bonds_broken_in_the_cell": "4 Si–Si of 2.51 Å, 8 Ti–Si of 2.58 Å, 4 Ti–Si of 2.66 Å, 4 Ti–Si of 2.81 Å", "outermost_atoms": "1 Ti + 1 Si on the upper face and 1 Ti + 3 Si on the lower", "shape": "it shares one atomic plane's atoms between the sides", "bonds_broken_per_nm2": 41.5, "rigid_work_per_broken_bond_r2SCAN_eV": 0.68}, "perfect_crystal_r2SCAN": {"space_group": "Cmcm (63)", "conventional_cell_to_which_the_indices_refer": {"a_ang": 3.526, "b_ang": 13.524, "c_ang": 3.565}, "atoms": [{"element": "Ti", "neighbours_ang": "4 Si at 2.580, 4 Si at 2.661, 2 Si at 2.806", "bader_charge_e": 1.21}, {"element": "Si", "neighbours_ang": "4 Si at 2.507, 4 Ti at 2.661", "bader_charge_e": -0.46}, {"element": "Si", "neighbours_ang": "2 Si at 2.378, 4 Ti at 2.580, 2 Ti at 2.806", "bader_charge_e": -0.75}]}, "rigid_opening_r2SCAN": {"columns": ["opening_ang", "energy_J_per_m2", "traction_GPa", "largest_moment_muB"], "rows": ["0 | 0.0 | 0.0 | –", "0.15 | 0.133 | 15.5 | –", "0.3 | 0.443 | 24.9 | –", "0.45 | 0.856 | 29.5 | –", "0.6 | 1.31 | 30.4 | –", "0.8 | 1.902 | 27.9 | –", "1.05 | 2.532 | 22.2 | –", "1.4 | 3.185 | 15.5 | –", "1.9 | 3.77 | 8.04 | 0.44", "2.6 | 4.141 | 3.57 | 0.65", "3.6 | 4.388 | 1.52 | 0.65", "apart | 4.508 | – | 0.64"]}, "starts_on_the_coarser_mesh_r2SCAN": [{"start": "the rigid cut", "cut": {"bonds_broken_in_the_cell": "4 Si–Si of 2.51 Å, 8 Ti–Si of 2.58 Å, 4 Ti–Si of 2.66 Å, 4 Ti–Si of 2.81 Å", "outermost_atoms": "2 Ti + 4 Si on both faces", "gap_between_its_atomic_planes_ang": 1.76}, "work_J_per_m2": 4.21}, {"start": "the rigid cut", "work_J_per_m2": 4.22}, {"start": "the rigid cut", "cut": {"bonds_broken_in_the_cell": "4 Si–Si of 2.51 Å, 8 Ti–Si of 2.58 Å, 4 Ti–Si of 2.66 Å, 4 Ti–Si of 2.81 Å", "outermost_atoms": "2 Si on the upper face and 2 Ti + 2 Si on the lower", "shape": "it shares one atomic plane's atoms between the sides"}, "work_J_per_m2": 4.44}, {"start": "the potential's lowest", "cut": {"bonds_broken_in_the_cell": "4 Si–Si of 2.51 Å, 8 Ti–Si of 2.58 Å, 4 Ti–Si of 2.66 Å, 4 Ti–Si of 2.81 Å", "outermost_atoms": "2 Ti + 4 Si on both faces", "gap_between_its_atomic_planes_ang": 1.76}, "work_J_per_m2": 4.22}, {"start": "the potential's lowest", "work_J_per_m2": 4.14}, {"start": "the potential's lowest", "cut": {"bonds_broken_in_the_cell": "4 Si–Si of 2.51 Å, 8 Ti–Si of 2.58 Å, 4 Ti–Si of 2.66 Å, 4 Ti–Si of 2.81 Å", "outermost_atoms": "2 Si on the upper face and 2 Ti + 2 Si on the lower", "shape": "it shares one atomic plane's atoms between the sides"}, "work_J_per_m2": 4.4}, {"start": "a trial of moments", "work_J_per_m2": 4.09, "ended": "as the one given"}, {"start": "a shake of the best", "work_J_per_m2": 4.09}], "relaxed_slab_r2SCAN": {"work_function_eV": {"upper_face": 3.83, "lower_face": 4.38}, "moment_muB_per_cell": 2.04, "outermost_atoms_of_the_upper_face": [{"element": "Si", "depth_ang": 0.0, "moved_outwards_ang": -0.07, "moved_sideways_ang": 0.0, "neighbours_ang": "2 Si at 2.429, 2 Ti at 2.630, 1 Ti at 2.665", "bader_charge_e": -0.62, "moment_muB": -0.01}, {"element": "Ti", "depth_ang": 0.15, "moved_outwards_ang": -0.22, "moved_sideways_ang": 0.05, "neighbours_ang": "1 Si at 2.484, 2 Si at 2.495, 2 Si at 2.630, 1 Si at 2.708", "bader_charge_e": 1.19, "moment_muB": 0.08}, {"element": "Si", "depth_ang": 1.52, "moved_outwards_ang": 0.18, "moved_sideways_ang": 0.11, "neighbours_ang": "2 Si at 2.373, 2 Ti at 2.682, 1 Ti at 2.708, 1 Ti at 2.987", "bader_charge_e": -0.42, "moment_muB": 0.0}, {"element": "Si", "depth_ang": 1.65, "moved_outwards_ang": 0.05, "moved_sideways_ang": 0.05, "neighbours_ang": "2 Si at 2.429, 1 Ti at 2.484, 2 Si at 2.539, 2 Ti at 2.635, 1 Ti at 2.751", "bader_charge_e": -0.54, "moment_muB": -0.01}, {"element": "Si", "depth_ang": 1.71, "moved_outwards_ang": -0.01, "moved_sideways_ang": 0.03, "neighbours_ang": "2 Si at 2.463, 2 Ti at 2.633, 1 Ti at 2.680, 1 Si at 3.045", "bader_charge_e": -0.52, "moment_muB": -0.02}], "outermost_atoms_of_the_lower_face": [{"element": "Si", "depth_ang": 0.0, "moved_outwards_ang": 1.01, "moved_sideways_ang": 2.19, "neighbours_ang": "2 Si at 2.312, 1 Si at 2.345, 1 Ti at 2.785", "bader_charge_e": -0.03, "moment_muB": 0.0}, {"element": "Si", "depth_ang": 0.98, "moved_outwards_ang": 0.03, "moved_sideways_ang": 0.15, "neighbours_ang": "1 Si at 2.345, 2 Si at 2.484, 2 Ti at 2.604, 1 Ti at 2.789", "bader_charge_e": -0.58, "moment_muB": 0.0}, {"element": "Si", "depth_ang": 1.02, "moved_outwards_ang": -0.01, "moved_sideways_ang": 0.45, "neighbours_ang": "2 Si at 2.312, 1 Ti at 2.525, 2 Ti at 2.731", "bader_charge_e": -0.6, "moment_muB": 0.0}, {"element": "Ti", "depth_ang": 1.24, "moved_outwards_ang": -0.24, "moved_sideways_ang": 0.04, "neighbours_ang": "2 Si at 2.491, 1 Si at 2.518, 2 Si at 2.604, 1 Si at 2.698", "bader_charge_e": 1.2, "moment_muB": 0.06}], "structure": {"cell_ang": [[3.565, 0.0, 0.0], [0.0, 13.524, 0.0], [0.0, 0.0, 28.4]], "atoms_ang": ["Ti -0.891 1.351 6.486", "Ti -2.674 18.877 8.029", "Si -0.891 16.930 7.941", "Si -2.674 3.231 6.220", "Si -0.891 6.427 6.260", "Si -2.674 5.363 5.244", "Ti -0.891 8.202 8.056", "Ti -2.674 25.653 9.807", "Si -0.891 23.699 9.740", "Si -2.674 10.145 8.037", "Si -0.891 12.551 7.855", "Si -2.674 14.109 8.048", "Ti -0.891 14.896 9.767", "Ti -2.674 32.426 11.534", "Si -0.891 30.435 11.509", "Si -2.674 16.880 9.760", "Si -0.891 19.515 9.767", "Si -2.674 21.089 9.744", "Ti -0.891 21.675 11.534", "Ti -2.674 39.175 13.302", "Si -0.891 37.195 13.302", "Si -2.674 23.647 11.542", "Si -0.891 26.254 11.538", "Si -2.674 27.829 11.533", "Ti -0.891 28.444 13.302", "Ti -2.674 45.937 15.065", "Si -0.891 43.957 15.065", "Si -2.674 30.424 13.302", "Si -0.891 33.022 13.302", "Si -2.674 34.597 13.302", "Ti -0.891 35.206 15.065", "Ti -2.674 52.700 16.821", "Si -0.891 50.727 16.832", "Si -2.674 37.186 15.065", "Si -0.891 39.784 15.065", "Si -2.674 41.358 15.065", "Ti -0.891 41.954 16.834", "Ti -2.674 59.489 18.578", "Si -0.891 57.498 18.592", "Si -2.674 43.948 16.848", "Si -0.891 46.557 16.829", "Si -2.674 48.131 16.840", "Ti -0.891 48.725 18.590", "Ti -2.674 66.211 20.267", "Si -0.891 64.275 20.342", "Si -2.674 50.696 18.644", "Si -0.891 53.253 18.605", "Si -2.674 54.841 18.607", "Ti -0.891 55.490 20.278", "Ti -2.674 72.934 21.894", "Si -0.891 71.006 22.048", "Si -2.674 57.426 20.399", "Si -0.891 60.194 20.335", "Si -2.674 61.749 20.530"]}}, "notes_on_the_results": {"doubts": ["r²SCAN gave the host's atoms at the faces moments of up to 0.64 μB, though the crystal isn't a magnet. It tends to overstate metals' magnetism."]}, "run_times": ["r²SCAN relaxation of the crystal, in VASP (6 atoms): 825 s on 32 vCPUs (AMD EPYC).", "a search of cuts and their faces on the learned potential PET-MAD (54 atoms): 753 s on 16 vCPUs (Intel Xeon).", "r²SCAN relaxation of a slab, in VASP, 7 runs (54 atoms): 1,945 to 11,516 s each on 32 vCPUs (AMD EPYC, Intel Xeon).", "r²SCAN relaxation of a slab, from a shake, in VASP (54 atoms): 4,703 s on 32 vCPUs (AMD EPYC).", "r²SCAN single point of a slab, in VASP, 5 runs (54 atoms): 906 to 6,988 s each on 32 vCPUs (AMD EPYC, Intel Xeon).", "r²SCAN single point of the closed cell, in VASP (54 atoms): 1,146 s on 32 vCPUs (AMD EPYC).", "r²SCAN single point of a partly opened cut, in VASP, 10 runs (54 atoms): 1,509 to 9,411 s each on 32 vCPUs (AMD EPYC, Intel Xeon).", "PBEsol relaxation of the crystal, in VASP (6 atoms): 155 s on 32 vCPUs (AMD EPYC).", "PBEsol single point of the closed cell, in VASP (54 atoms): 673 s on 32 vCPUs (AMD EPYC).", "PBEsol single point of a slab, in VASP, 4 runs (54 atoms): 4,242 to 6,181 s each on 32 vCPUs (AMD EPYC).", "PBEsol single point of a partly opened cut, in VASP (54 atoms): 1,155 s on 32 vCPUs (Intel Xeon).", "RPBE relaxation of the crystal, in VASP (6 atoms): 186 s on 32 vCPUs (Intel Xeon).", "RPBE single point of the closed cell, in VASP (54 atoms): 971 s on 32 vCPUs (AMD EPYC).", "RPBE single point of a slab, in VASP, 2 runs (54 atoms): 3,993 to 5,846 s each on 32 vCPUs (AMD EPYC).", "RPBE single point of a partly opened cut, in VASP (54 atoms): 1,045 s on 32 vCPUs (AMD EPYC).", "r²SCAN+rVV10 single point of the closed cell, in VASP (54 atoms): 1,656 s on 32 vCPUs (AMD EPYC).", "r²SCAN+rVV10 single point of a slab, in VASP, 2 runs (54 atoms): 5,880 to 7,739 s each on 32 vCPUs (AMD EPYC).", "r²SCAN+rVV10 single point of a partly opened cut, in VASP (54 atoms): 1,849 s on 32 vCPUs (Intel Xeon).", "r²SCAN phonons and stiffness of the unstrained crystal, in VASP (36 atoms): 14,177 s on 32 vCPUs (AMD EPYC)."]}